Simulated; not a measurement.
{"formula": "As2Se3", "space_group": "P2_1/c", "property": "a dopant's or impurity's charge states, levels and formation energy", "of": {"defect": "Br on Se's site", "site": ["Se", "4e", 0.3178, 0.0911, 0.3468]}, "series": ["Guests on Se's site in As2Se3 (P2_1/c)", "Br on Se's site in different crystals"], "results": {"r²SCAN+rVV10": {"method": {"name": "r²SCAN+rVV10 supercell at one k-point, searched from several starting structures in PBEsol, corrected for its size, and set against HSE06's band edges, with the energies of the states that are stable or nearly so from a larger supercell of 120 atoms at four k-points", "program": "VASP 6.6.1 for the supercells and the alignment of the band edges, and our DFT code for the host's permittivities, gap in HSE06 and competing phases, with our own scripts for the search, the relaxations and the size correction", "known_error": "As it's run here, 16 levels of single donors were 0.12 eV from measured ones on average, or 39% of their mean depth. It gave no value for 4 more, which may be the harder ones. The tests of the method as it's run here weren't blind: the calculation, and our rules for which values count, were refined after results on those cases had been seen, though nothing was fitted to them. With earlier builds and no larger supercell, a blind test missed our pass mark on 20 donors, whose depths were 0.15 eV from measured ones on average (75% of the mean depth). Formation energies were checked only for 8 interstitial 3d metals in Si, and were 0.43 eV (16%) from measured ones on average, and mostly too low.", "formation_energies": "They are VASP's, all shifted by under 0.01 eV, which is our DFT code's difference from it on single points at a charge of +1, each with its own elements. That is because VASP's PAW files here are lighter."}, "values": {"host_band_gap_in_HSE06_eV": 2.0, "stable_charges": [1, 0, -1], "transition_levels": [{"charges": "+1/0", "above_valence_band_eV": 1.0, "below_conduction_band_eV": 0.99}, {"charges": "0/-1", "above_valence_band_eV": 1.31, "below_conduction_band_eV": 0.69}], "formation_energy_with_fermi_level_at_valence_band_top_eV": {"+1": 0.34, "0": 1.34, "-1": 2.65}, "formation_energy_with_fermi_level_in_mid_gap_eV": 1.34, "growth_for_these_energies": {"favours_the_defect": "most", "chemical_potentials_from_elements_at_0_K_eV": {"Br": -1.08, "Se": -0.23}, "in_equilibrium_with": ["elemental As", "Br₂ gas at 1000 K and 1 bar"]}, "unpaired_electrons": {"+1": 0, "0": 1, "-1": 0}, "capture_of_a_carrier": {"check_of_the_relaxation_energy": {"method": "r²SCAN+rVV10 in VASP, on its own structures, corrected for each cell's size", "in_the_first_supercell_at_one_k_point_eV": 0.38, "in_120_atoms_with_four_k_points_eV": 0.43}, "charge_before": 0, "captures": "hole", "zero_phonon_line_eV": 1.01, "relaxation_energy_eV": 0.38, "mean_phonon_energy_meV": 11, "huang_rhys_factor": 35.4, "classical_barrier_to_nonradiative_capture_eV": 0.25, "emission_peak_if_radiative_eV": 0.62, "emission_width_at_300_K_eV": 0.33}}, "bader_charges": {"method": "Bader's partition of r²SCAN+rVV10's density in our DFT code, on VASP's structures and spins, in units of e. They are usually much smaller than formal charges.", "by_the_cell's_charge": {"+1": {"guest": -0.38, "atom_that_it_replaces": -0.39, "nearest_neighbours": [{"element": "As", "count": 1, "mean_charge": 0.67, "in_the_perfect_crystal": 0.55}]}, "0": {"guest": -0.42, "atom_that_it_replaces": -0.39, "nearest_neighbours": [{"element": "As", "count": 1, "mean_charge": 0.66, "in_the_perfect_crystal": 0.53}]}, "−1": {"guest": -0.54, "atom_that_it_replaces": -0.39, "nearest_neighbours": [{"element": "As", "count": 5, "mean_charge": 0.5, "in_the_perfect_crystal": 0.54}, {"element": "Se", "count": 2, "mean_charge": -0.36, "in_the_perfect_crystal": -0.36}]}}}, "second_code": {"method": "Our DFT code repeated the stable states in r²SCAN+rVV10 as single points on VASP's structures and spins, with its own PAW files and its own energies of the elements. It then searched each for a lower electronic state, with the spin free and the atoms held. The structures, the band edges, any change in a larger supercell and any hydrogen-like estimate are taken from the first calculation, so those aren't checked.", "levels_above_valence_band": {"(+1/0)": {"VASP_eV": 1.0, "dft_eV": 1.01, "difference_as_percent_of_the_gap": 0.3}, "(0/−1)": {"VASP_eV": 1.31, "dft_eV": 1.32, "difference_as_percent_of_the_gap": 0.7}}, "formation_energy_from_the_elements_in_mid_gap": {"VASP_eV": 0.48, "dft_eV": 0.48, "difference_as_percent": 0.4}, "search_by_charge": {"+1": "It found no state more than 0.05 eV lower.", "0": "It found no state more than 0.05 eV lower.", "−1": "It found no state more than 0.05 eV lower."}}, "g0w0": {"method": "Our DFT code ran G₀W₀ from r²SCAN, without spin–orbit coupling, on the host's own cell, with a k-mesh of 4×2×2, and on the defect's closed shells, with the supercell's 60 sites and one k-point. A closed shell's quasiparticle gives the level with the atoms held, and our own code corrects that for the cell's size, taking its charge as a point. VASP's energy of the relaxation that follows is added where an electron leaves, and subtracted where one arrives. A level that takes several electrons at once is the mean of its steps. These levels weren't converged in the cell's size or checked against measurements, and a d or f level can depend strongly on the functional from which G₀W₀ starts.", "host's_gap_eV": 2.13, "levels": {"(+1/0)": {"r²SCAN+rVV10's_level_as_percent_of_HSE06's_gap": 50, "no_value_in_G₀W₀": "Some of the charge went to a band."}, "(0/−1)": {"r²SCAN+rVV10's_level_as_percent_of_HSE06's_gap": 65, "G₀W₀'s_level_above_its_valence_band_eV": 1.3, "as_percent_of_its_gap": 61, "steps": [{"from_charge": -1, "to_charge": 0, "G₀W₀'s_level_with_the_atoms_held_eV": 0.32, "r²SCAN+rVV10's_relaxation_energy_eV": 1.13, "change_in_a_larger_supercell_eV": -0.15}]}}}}, "HSE06": {"method": {"name": "HSE06 supercell at one k-point, with the atoms relaxed from where r²SCAN+rVV10 left them after a search in PBEsol, and corrected for its size, with r²SCAN+rVV10's changes of energy in a larger supercell of 120 atoms at four k-points", "program": "Our DFT code, after the semilocal runs in VASP 6.6.1, with our own scripts for the search, the relaxations and the size correction", "known_error": "As it's run here, 19 levels of single donors were 0.10 eV from measured ones on average, or 32% of their mean depth. It gave no value for 1 more, which may be the harder ones. The tests of the method as it's run here weren't blind: the calculation, and our rules for which values count, were refined after results on those cases had been seen, though nothing was fitted to them. With an earlier build of VASP, no larger supercell and the atoms held, a blind test missed our pass mark on 20 donors, whose depths were 0.13 eV from measured ones on average (59% of the mean depth)."}, "values": {"host_band_gap_eV": 2.04, "stable_charges": [1, 0, -1], "transition_levels": [{"charges": "+1/0", "above_valence_band_eV": 1.09, "below_conduction_band_eV": 0.95}, {"charges": "0/-1", "above_valence_band_eV": 1.37, "below_conduction_band_eV": 0.66}], "capture_of_a_carrier": {"check_of_the_relaxation_energy": {"method": "r²SCAN+rVV10 in VASP, on its own structures, corrected for each cell's size", "in_the_first_supercell_at_one_k_point_eV": 0.38, "in_120_atoms_with_four_k_points_eV": 0.43}, "charge_before": 0, "captures": "hole", "zero_phonon_line_eV": 1.09, "relaxation_energy_eV": 0.51, "mean_phonon_energy_meV": 11, "huang_rhys_factor": 44.9, "classical_barrier_to_nonradiative_capture_eV": 0.16, "emission_peak_if_radiative_eV": 0.58, "emission_width_at_300_K_eV": 0.39}}}, "DD-RSH-CAM": {"method": {"name": "DD-RSH-CAM supercell at one k-point, with the atoms relaxed from where r²SCAN+rVV10 left them after a search in PBEsol, and corrected for its size, with r²SCAN+rVV10's changes of energy in a larger supercell of 120 atoms at four k-points", "program": "Our DFT code, after the semilocal runs in VASP 6.6.1, with our own scripts for the search, the relaxations and the size correction", "known_error": "As it's run here, 20 levels of single donors were 0.15 eV from measured ones on average, or 50% of their mean depth, and mostly too deep. The tests of the method as it's run here weren't blind: the calculation, and our rules for which values count, were refined after results on those cases had been seen, though nothing was fitted to them. With an earlier build of VASP, no larger supercell and the atoms held, a blind test missed our pass mark on 17 donors, whose depths were 0.19 eV from measured ones on average (79% of the mean depth)."}, "values": {"host_band_gap_eV": 2.16, "stable_charges": [1, 0, -1], "transition_levels": [{"charges": "+1/0", "above_valence_band_eV": 1.16, "below_conduction_band_eV": 1.0}, {"charges": "0/-1", "above_valence_band_eV": 1.44, "below_conduction_band_eV": 0.72}], "capture_of_a_carrier": {"check_of_the_relaxation_energy": {"method": "r²SCAN+rVV10 in VASP, on its own structures, corrected for each cell's size", "in_the_first_supercell_at_one_k_point_eV": 0.38, "in_120_atoms_with_four_k_points_eV": 0.43}, "charge_before": 0, "captures": "hole", "zero_phonon_line_eV": 1.16, "relaxation_energy_eV": 0.5, "mean_phonon_energy_meV": 11, "huang_rhys_factor": 44.2, "classical_barrier_to_nonradiative_capture_eV": 0.21, "emission_peak_if_radiative_eV": 0.66, "emission_width_at_300_K_eV": 0.38}}}}, "agreement": "The functionals r²SCAN+rVV10, HSE06 and DD-RSH-CAM agree that this defect can turn positive (a donor level) or negative (an acceptor level), and that it is stable at a charge of +1, 0 and −1. A level counts here however deep it is, and needn't dope the crystal. Of the levels that can be compared, (+1/0) differs most: r²SCAN+rVV10, HSE06 and DD-RSH-CAM put it 50%, 53% and 54% of the way up their gaps, and differ by 4% of the gap. These results aren't independent: the hybrids start from r²SCAN+rVV10's structures and spins, or from each other's, and try no other charge, and r²SCAN+rVV10 takes HSE06's band edges.", "formation_energy_from_the_elements_in_mid_gap": {"about": "The guest comes from its element at 0 K, and any atom that it replaces returns to its own, so no compound limits their chemical potentials. The Fermi level is in the middle of HSE06's gap, and each method has its own lowest charge there. The elements have r²SCAN's structures and magnetic orders in each method, but for weak moments and moves worth under 0.05 eV, and any change that r²SCAN found in a larger supercell is added in each. Unless it's noted otherwise, the r²SCAN and rev-vdW-DF2 values are VASP's, shifted by our DFT code's difference from it on single points in r²SCAN. The HSE06 value comes from the same code and supercells as its levels, with no dispersion forces. The rev-vdW-DF2 value comes from single points in VASP on r²SCAN's structures and spins, at each charge within 0.5 eV of the lowest in r²SCAN. HSE06's and rev-vdW-DF2's formation energies haven't been checked against measurements.", "r²SCAN+rVV10": {"program": "VASP, shifted towards our DFT code", "charge": 1, "energy_eV": 0.48}, "HSE06": {"program": "our DFT code", "charge": 1, "energy_eV": 0.5, "by_charge_with_fermi_level_at_valence_band_top_eV": {"+1": -0.52, "0": 0.58, "−1": 1.95}}, "rev-vdW-DF2": {"program": "VASP, shifted towards our DFT code", "charge": 1, "energy_eV": 0.31}, "agreement": {"on_the_sign": "they agree", "spread_eV": 0.19, "spread_as_percent_of_the_mean_size": 44}}, "explaining_quantities": {"about": "These are for the first supercell, and the charges that came out stable, except those whose energy is only an estimate. Each functional relaxes from the last one's structure, and stops once it's predicted to gain under 8 meV more (16 in r²SCAN, after its first step), so distances may be a few hundredths of an Å off its own minimum, or still the last one's. One k-point can split bonds that should be equal, by as much as 6% for a soft centre in a narrow gap, and so a splitting of that size doesn't show a real distortion. A guest's move off its site may be false too. Orbitals are Kohn–Sham ones at the supercell's one k-point, which misses the band edges, and count from that functional's own valence-band top with no correction for the cell's charge, so they aren't transition levels. The nearest atoms needn't all be bonded.", "host_band_edges_on_r²SCAN+rVV10's_structure_with_the_mean_potentials_aligned": {"r²SCAN+rVV10": {"valence_band_top_eV": 0.0, "conduction_band_bottom_eV": 1.48}, "HSE06": {"valence_band_top_eV": -0.25, "conduction_band_bottom_eV": 1.75}}, "host_static_permittivity_in_r²SCAN_principal_values": [7.4, 12.0, 14.9], "r²SCAN+rVV10": {"moments_and_shares": "within VASP's atomic spheres", "nearest_atoms_of_the_replaced_atom_Å": {"As": [2.42, 2.44]}, "by_charge": {"+1": {"nearest_atoms_Å": {"As": [2.44, 3.23]}, "guest_off_its_site_Å": 0.12, "largest_move_of_a_host_atom_Å": 0.7, "the_cell's_moment_μB": 0, "highest_filled_orbital": {"eV": -0.11, "percent_on_the_guest": 0}, "lowest_empty_orbital": {"eV": 1.33, "percent_on_the_guest": 3}}, "0": {"nearest_atoms_Å": {"As": [2.49, 3.25]}, "guest_off_its_site_Å": 0.39, "largest_move_of_a_host_atom_Å": 0.48, "the_cell's_moment_μB": 1, "moment_on_the_guest_μB": 0.04, "highest_filled_orbital": {"eV": 0.58, "percent_on_the_guest": 7}, "lowest_empty_orbital": {"eV": 1.29, "percent_on_the_guest": 4}}, "-1": {"nearest_atoms_Å": {"As": [2.87, 2.96, 2.99, 3.05, 3.47], "Se": [3.43, 3.45, 3.54]}, "guest_off_its_site_Å": 1.04, "largest_move_of_a_host_atom_Å": 0.96, "the_cell's_moment_μB": 0, "highest_filled_orbital": {"eV": 0.02, "percent_on_the_guest": 6}, "lowest_empty_orbital": {"eV": 1.5, "percent_on_the_guest": 1}}}}, "HSE06": {"moments_and_shares": "Hirshfeld's and Voronoi's, in our DFT code", "nearest_atoms_of_the_replaced_atom_Å": {"As": [2.4, 2.42]}, "by_charge": {"+1": {"nearest_atoms_Å": {"As": [2.41, 3.23]}, "guest_off_its_site_Å": 0.12, "largest_move_of_a_host_atom_Å": 0.71, "the_cell's_moment_μB": 0, "highest_filled_orbital": {"eV": -0.12, "percent_on_the_guest": 0}, "lowest_empty_orbital": {"eV": 1.81, "percent_on_the_guest": 3}}, "0": {"nearest_atoms_Å": {"As": [2.43, 3.27]}, "guest_off_its_site_Å": 0.45, "largest_move_of_a_host_atom_Å": 0.46, "the_cell's_moment_μB": 1, "moment_on_the_guest_μB": 0.06, "highest_filled_orbital": {"eV": 0.61, "percent_on_the_guest": 6}, "lowest_empty_orbital": {"eV": 1.83, "percent_on_the_guest": 4}}, "-1": {"nearest_atoms_Å": {"As": [2.87, 2.96, 2.98, 3.04, 3.48], "Se": [3.42, 3.42, 3.53]}, "guest_off_its_site_Å": 1.07, "largest_move_of_a_host_atom_Å": 0.98, "the_cell's_moment_μB": 0, "highest_filled_orbital": {"eV": 0.03, "percent_on_the_guest": 6}, "lowest_empty_orbital": {"eV": 2.06, "percent_on_the_guest": 1}}}}, "DD-RSH-CAM": {"moments_and_shares": "Hirshfeld's and Voronoi's, in our DFT code", "nearest_atoms_of_the_replaced_atom_Å": {"As": [2.4, 2.42]}, "by_charge": {"+1": {"nearest_atoms_Å": {"As": [2.4, 3.23]}, "guest_off_its_site_Å": 0.13, "largest_move_of_a_host_atom_Å": 0.71, "the_cell's_moment_μB": 0, "highest_filled_orbital": {"eV": -0.13, "percent_on_the_guest": 0}, "lowest_empty_orbital": {"eV": 1.95, "percent_on_the_guest": 3}}, "0": {"nearest_atoms_Å": {"As": [2.43, 3.27]}, "guest_off_its_site_Å": 0.45, "largest_move_of_a_host_atom_Å": 0.46, "the_cell's_moment_μB": 1, "moment_on_the_guest_μB": 0.06, "highest_filled_orbital": {"eV": 0.61, "percent_on_the_guest": 6}, "lowest_empty_orbital": {"eV": 1.96, "percent_on_the_guest": 4}}, "-1": {"nearest_atoms_Å": {"As": [2.87, 2.96, 2.98, 3.03, 3.48], "Se": [3.42, 3.43, 3.53]}, "guest_off_its_site_Å": 1.07, "largest_move_of_a_host_atom_Å": 0.98, "the_cell's_moment_μB": 0, "highest_filled_orbital": {"eV": 0.03, "percent_on_the_guest": 5}, "lowest_empty_orbital": {"eV": 2.19, "percent_on_the_guest": 1}}}}}, "structure": {"host": {"relaxed_in": "r²SCAN+rVV10", "relaxed_by": "our DFT code", "cell": {"a": 4.322, "b": 9.996, "c": 12.807, "beta": 109.2}, "sites": [["As", "4e", 0.108, 0.1757, 0.4892], ["As", "4e", 0.3747, 0.1973, 0.7645], ["Se", "4e", 0.1281, 0.6193, 0.5974], ["Se", "4e", 0.3178, 0.0911, 0.3468], ["Se", "4e", 0.4401, 0.702, 0.3782]], "starting_structure": "a measured one from the Crystallography Open Database"}, "defect_in_r²SCAN+rVV10": {"supercell_vectors_Å": [[0.0, 9.996, 0.0], [0.104, 0.0, 12.094], [12.967, 0.0, 0.006]], "the_16_nearest_atoms_from_the_guest_by_charge_Å": {"+1": [["As", 0.66, 2.13, -1.01], ["As", -2.13, 1.22, 2.09], ["As", 2.88, 0.86, 1.77], ["As", 1.69, -2.84, -1.26], ["Se", 2.08, 1.16, -2.71], ["Se", 0.14, -2.07, -2.95], ["Se", 2.13, 2.89, 0.73], ["As", 1.69, -2.64, 2.07], ["Se", -2.4, 1.21, -2.67], ["Se", -2.2, 3.05, 0.63], ["Se", 0.27, -3.85, 0.46], ["As", -2.61, -2.79, -1.26], ["Se", -0.38, 2.18, 3.42], ["As", -2.59, -2.58, 2.07], ["Se", 0.19, -1.8, 3.8], ["Se", -4.37, 0.1, 0.02]], "0": [["As", -1.52, 1.19, 1.57], ["As", 0.91, 2.79, -1.4], ["As", 1.79, -2.44, 1.72], ["As", 3.01, 1.08, 1.43], ["As", 1.82, -2.7, -1.57], ["Se", -1.91, 3.19, 0.36], ["Se", 0.27, -1.85, -3.23], ["Se", 0.42, -3.73, 0.14], ["Se", 0.28, -1.59, 3.44], ["Se", 0.01, 2.33, 3.08], ["As", -2.46, -2.44, 1.74], ["Se", -2.13, 1.43, -2.99], ["As", -2.49, -2.62, -1.57], ["Se", 2.36, 3.18, 0.42], ["Se", 2.21, 1.5, -2.98], ["Se", -4.11, 0.31, -0.27]], "-1": [["As", -1.77, 2.12, 0.79], ["As", 1.12, -2.13, 1.73], ["As", 1.09, -2.32, -1.54], ["As", 2.17, 1.49, 1.54], ["Se", 0.85, 1.9, -2.73], ["Se", -0.27, -3.43, 0.18], ["As", -0.21, 3.33, -0.97], ["Se", -0.41, -1.39, -3.23], ["Se", -0.36, -1.16, 3.43], ["Se", 3.75, 0.64, -0.16], ["Se", 1.67, 3.59, 0.48], ["As", -3.15, -1.84, 1.74], ["As", -3.19, -2.02, -1.6], ["Se", -0.68, 2.92, 2.9], ["Se", -3.01, 2.04, -2.91], ["Se", -4.96, 0.83, -0.25]]}}}, "notes": {"on all the methods": ["Charges from +1 to −1 were calculated, in a supercell of 60 atoms whose images lie 10.0 Å apart. There, at one mean-value k-point, away from Γ, VASP relaxed 73 defect structures with PBEsol, and then, with r²SCAN+rVV10, the best at each charge that the defect held. A relaxation stops, often at its first step in the second functional, once it is predicted to gain under 4 meV more in the first or 8 meV in the second (16 after its first step), and that gain is counted. One that runs out of steps may have up to 50 meV left. The size correction (after Kumagai and Oba) uses a static permittivity of 7.4 to 14.9 by axis. Of the structures in PBEsol, 36 began from random distortions on the reported site, at charges of +1, 0 and −1. Where PBEsol left other forms near the best there, the lowest few were relaxed in r²SCAN+rVV10 too. Last, four in PBEsol began from the best structure of a nearby charge. That stage found no clearly lower state that is counted. Since the first supercell's size can decide between close structures, one more of them, at a charge of −1, was relaxed in r²SCAN+rVV10 in a larger one too. No clearly lower state came of that. Each of three sites of Se had its own search through the charges. The numbers here are for the site Se2, on which the defect costs least in r²SCAN+rVV10, to within 0.05 eV, at a charge of 0.", "At a charge of −1 the extra electrons spread widely from each of the search's usual starting structures that settled in PBEsol, whose conduction band lies too low. So four distorted starting structures were relaxed again at a k-point where that band lies 0.16 eV higher. The lowest structure that kept those electrons localised was relaxed in r²SCAN+rVV10 at the usual k-point, and kept them there too.", "The levels on the other sites are only for information, and are from r²SCAN+rVV10's energies in the first supercell, counted from HSE06's valence-band top. On Se3 it costs 0.15 eV less in mid-gap, and has (+1/0) at 1.27 eV; (0/−1) at 1.43 eV, though not all of that is settled. On Se1 it costs as much in mid-gap, and has (+1/0) at 1.05 eV; (0/−1) at 1.48 eV.", "Only the nearest neighbours are listed, so longer bonds may be left out.", "An element's sites are numbered in the order in which the structure lists them.", "Every value leaves out spin–orbit coupling, which in r²SCAN+rVV10 hardly changes the host's gap.", "The host was relaxed with its symmetry kept. On a coarser k-mesh that both codes took, VASP's gap with the supercell's PAW files differs from our DFT code's in HSE06 by −0.006 eV (−0.3%), and in DD-RSH-CAM by +0.011 eV (+0.5%).", "DD-RSH-CAM's share of exact exchange comes from the electronic permittivity in r²SCAN, and wasn't made self-consistent. Fitted to the screening in the random-phase approximation on r²SCAN's bands, its inverse range is 1.20 Å⁻¹.", "The search can still miss a lower structure. In 91 settled defects of a random sample, twelve further random starting structures at each charge that they held lowered the least energy at some Fermi level by over 0.1 eV in 11, in r²SCAN's first supercell. The median of those falls was 0.4 eV (17% of the gap), and the largest 1.9 eV. Counting unstable charges too, 27 of 424 states fell by over 0.1 eV. This record's values include no such further random structures.", "To scale any error here, 0.1 eV is 5% of this crystal's gap in HSE06. The tests and other runs of ours that the methods' notes cite mostly used earlier builds of the programs."], "on r²SCAN+rVV10": ["Aligned by the mean electrostatic potential, HSE06's valence-band top lies 0.25 eV below r²SCAN+rVV10's, and its conduction-band bottom 0.26 eV above r²SCAN+rVV10's, whose gap is 1.48 eV with the supercell's settings. Unless it is said below, a deep level stays put while those edges move, so its depth changes by that edge's shift.", "With r²SCAN+rVV10, VASP also relaxed the states that are stable or nearly so in a larger supercell, of 120 atoms whose images lie 15.7 Å apart, and corrected them likewise. That changed their energies by −0.03 eV at +1, −0.02 eV at 0 and −0.17 eV at −1. In that cell they and the perfect crystal were last relaxed with four k-points in place of one, which by itself changed their energies by up to 0.02 eV. The results include those changes, while the structures and the relaxation that follows a capture are the first cell's. Any other charge takes the change of the nearest one that was repeated. Counting from the valence-band top, the first cell alone gave (+1/0) at 0.99 eV; (0/−1) at 1.46 eV. A still larger cell might move (0/−1) by up to as much again, either way.", "At a charge of +1, it has 1 As at 2.44 Å, where Se had 2 As at 2.41 to 2.44 Å (of which 1 As is now 3.23 Å away). At a charge of 0, with one unpaired electron and 56% of the atoms' spin on one As, it has 1 As at 2.49 Å, where Se had 2 As at 2.41 to 2.44 Å (of which 1 As is now 3.25 Å away), and lies 0.4 Å off the site. At a charge of −1, it has 5 As at 2.87 to 3.47 Å and 2 Se at 3.44 Å, where Se had 2 As at 2.41 to 2.44 Å and 1 Se at 3.55 Å, and lies 1.0 Å off the site, and one As atom has moved 1.0 Å off its site.", "At a charge of 0 the defect can capture a hole from the valence-band top, which frees 1.01 eV. The atoms then move, by 9.2 amu^½ Å in mass-weighted distance, and give 0.38 eV to phonons, so the emission peaks at 0.62 eV. Of that relaxation, 0.04 eV is the correction for the cell's size, mostly for the ions' polarisation beyond it. The motion and its forces are only those within the cell. By the forces that set off that motion, the phonons' mean energy is 11 meV, and so the Huang–Rhys factor is 35. That makes the band 0.15 eV wide at half its height in the cold, and 0.33 eV at 300 K. The two states' parabolas cross 0.25 eV up, which is the classical barrier to capture without light. Any error in HSE06's gap passes into these energies. Stiff modes rule the phonons' mean energy, so the Huang–Rhys factor is a lower bound. In our tests of an earlier version of this method in GaN, emission peaks were 0.15 to 0.9 eV too low, or 4 to 26% of its gap.", "Br₂ is taken as no richer than at 1000 K and 1 bar, and all else is at 0 K.", "The chemical potentials rest on energies at 0 K in r²SCAN+rVV10, by our DFT code, of the elements, the host and any competing phases, each relaxed within its symmetry and searched for lower magnetic states in small cells. Those phases were picked from lists of known and predicted crystals by earlier calculations and learned potentials' estimates, so one may have been missed. Unmeasured cells that seem to be only the host with a little of the guest weren't counted."], "on HSE06": ["Our DFT code then relaxed the perfect cell and three of the defect's structures in HSE06, on the same lattice but without dispersion forces. The perfect cell's atoms moved by up to 0.03 Å, which gained 0.11 eV, and the defect's structures were given the same moves beforehand. The valence-band top and the gap of 2.04 eV are HSE06's by our DFT code for the crystal's own cell, whose atoms were relaxed likewise, but on a k-mesh and with its symmetry kept. That widened the gap by 0.04 eV.", "At each structure's end our DFT code searched for a lower electronic state, with the net spin free. The atoms were held in that search, so it can miss a state that is lower only once they have moved. For the states that count it found none more than 0.03 eV lower.", "With r²SCAN+rVV10, VASP also relaxed the states that are stable or nearly so in a larger supercell, of 120 atoms whose images lie 15.7 Å apart, and corrected them likewise. That changed their energies by −0.03 eV at +1, −0.02 eV at 0 and −0.17 eV at −1. In that cell they and the perfect crystal were last relaxed with four k-points in place of one, which by itself changed their energies by up to 0.02 eV. HSE06 wasn't run in that cell, and its energies at those charges are given the same changes. A still larger cell might move a level by up to as much again, either way. Any other charge takes the change of the nearest one that was repeated.", "As the Fermi level rises through the gap, the defect's charge goes from +1 to 0, then −1. (+1/0) lies 1.09 eV above the valence-band top and 0.95 eV below the conduction-band bottom. (0/−1) lies 1.37 eV above the valence-band top and 0.66 eV below the conduction-band bottom.", "Counting from the valence-band top, the study from r²SCAN+rVV10's energies, in HSE06's gap of 2.00 eV on r²SCAN's structure, has (+1/0) at 1.01 eV; (0/−1) at 1.31 eV.", "At a charge of +1, it has 1 As at 2.41 Å, where Se had 2 As at 2.39 to 2.42 Å (of which 1 As is now 3.23 Å away), and one As atom has moved 0.7 Å away from the defect's site. At a charge of 0, with one unpaired electron and 55% of the atoms' spin on one As, it has 1 As at 2.43 Å, where Se had 2 As at 2.39 to 2.42 Å (of which 1 As is now 3.27 Å away), and lies 0.4 Å off the site. At a charge of −1, it has 5 As at 2.87 to 3.48 Å and 2 Se at 3.42 Å, where Se had 2 As at 2.39 to 2.42 Å and 1 Se at 3.54 Å, and lies 1.1 Å off the site, and one As atom has moved 1.0 Å off its site.", "The defect's own relaxation in HSE06 gained 0.02 eV at +1, 0.02 eV at 0 and 0.03 eV at −1.", "At a charge of 0 the defect can capture a hole from the valence-band top, which frees 1.09 eV. The atoms then move, by 9.5 amu^½ Å in mass-weighted distance, and give 0.51 eV to phonons, so the emission peaks at 0.58 eV. Of that relaxation, 0.05 eV is the correction for the cell's size, mostly for the ions' polarisation beyond it. The motion and its forces are only those within the cell. By the forces that set off that motion, the phonons' mean energy is 11 meV, and so the Huang–Rhys factor is 45. That makes the band 0.18 eV wide at half its height in the cold, and 0.39 eV at 300 K. The two states' parabolas cross 0.16 eV up, which is the classical barrier to capture without light. Any error in HSE06's gap passes into these energies. Stiff modes rule the phonons' mean energy, so the Huang–Rhys factor is a lower bound. This hybrid's light, as it's calculated here, wasn't checked against measurement."], "on DD-RSH-CAM": ["Our DFT code then relaxed the perfect cell and three of the defect's structures in DD-RSH-CAM, on the same lattice but without dispersion forces. The perfect cell's atoms moved by up to 0.03 Å, which gained 0.12 eV, and the defect's structures were given the same moves beforehand. The valence-band top and the gap of 2.16 eV are DD-RSH-CAM's by our DFT code for the crystal's own cell, whose atoms were relaxed likewise, but on a k-mesh and with its symmetry kept. That widened the gap by 0.04 eV. DD-RSH-CAM's share of exact exchange falls from 100% at short range to 11% at long range, which is the inverse of the crystal's electronic permittivity, and is half way between at 0.4 Å.", "At each structure's end our DFT code searched for a lower electronic state, with the net spin free. The atoms were held in that search, so it can miss a state that is lower only once they have moved. For the states that count it found none more than 0.03 eV lower.", "With r²SCAN+rVV10, VASP also relaxed the states that are stable or nearly so in a larger supercell, of 120 atoms whose images lie 15.7 Å apart, and corrected them likewise. That changed their energies by −0.03 eV at +1, −0.02 eV at 0 and −0.17 eV at −1. In that cell they and the perfect crystal were last relaxed with four k-points in place of one, which by itself changed their energies by up to 0.02 eV. DD-RSH-CAM wasn't run in that cell, and its energies at those charges are given the same changes. A still larger cell might move a level by up to as much again, either way. Any other charge takes the change of the nearest one that was repeated.", "As the Fermi level rises through the gap, the defect's charge goes from +1 to 0, then −1. (+1/0) lies 1.16 eV above the valence-band top and 1.00 eV below the conduction-band bottom. (0/−1) lies 1.44 eV above the valence-band top and 0.72 eV below the conduction-band bottom.", "Counting from the valence-band top, the study from r²SCAN+rVV10's energies, in HSE06's gap of 2.0 eV, has (+1/0) at 1.01 eV; (0/−1) at 1.31 eV. That puts (+1/0) 0.99 eV and (0/−1) 0.69 eV below HSE06's conduction-band bottom.", "At a charge of +1, it has 1 As at 2.40 Å, where Se had 2 As at 2.39 to 2.42 Å (of which 1 As is now 3.23 Å away), and one As atom has moved 0.7 Å away from the defect's site. At a charge of 0, with one unpaired electron and 54% of the atoms' spin on one As, it has 1 As at 2.43 Å, where Se had 2 As at 2.39 to 2.42 Å (of which 1 As is now 3.27 Å away), and lies 0.4 Å off the site. At a charge of −1, it has 5 As at 2.87 to 3.48 Å and 2 Se at 3.43 Å, where Se had 2 As at 2.39 to 2.42 Å and 1 Se at 3.54 Å, and lies 1.1 Å off the site, and one As atom has moved 1.0 Å off its site.", "The defect's own relaxation in DD-RSH-CAM gained 0.02 eV at +1, 0.02 eV at 0 and 0.03 eV at −1.", "At a charge of 0 the defect can capture a hole from the valence-band top, which frees 1.16 eV. The atoms then move, by 9.5 amu^½ Å in mass-weighted distance, and give 0.50 eV to phonons, so the emission peaks at 0.66 eV. Of that relaxation, 0.05 eV is the correction for the cell's size, mostly for the ions' polarisation beyond it. The motion and its forces are only those within the cell. By the forces that set off that motion, the phonons' mean energy is 11 meV, and so the Huang–Rhys factor is 44. That makes the band 0.18 eV wide at half its height in the cold, and 0.38 eV at 300 K. The two states' parabolas cross 0.21 eV up, which is the classical barrier to capture without light. Any error in DD-RSH-CAM's gap passes into these energies. Stiff modes rule the phonons' mean energy, so the Huang–Rhys factor is a lower bound. This hybrid's light, as it's calculated here, wasn't checked against measurement."]}, "run_times": ["HSE06 single point, with a search for lower states, in our DFT code, 2 runs (60 atoms): 222 to 321 s each on 8 vCPUs (AMD EPYC, Intel Xeon).", "HSE06 relaxation, with a search for lower states, in our DFT code (60 atoms): 16 s on one H200.", "HSE06 band edges of the host in our DFT code (20 atoms): 18 s on 16 vCPUs (AMD EPYC).", "HSE06 relaxation of the host's own cell in our DFT code (20 atoms): 133 s on 8 vCPUs (Intel Xeon).", "HSE06 band edges of the host in our DFT code (20 atoms): 52 s on 8 vCPUs (AMD EPYC).", "HSE06 relaxation, with a search for lower states, in our DFT code, 3 runs (60 atoms): 346 to 506 s each on 8 vCPUs (AMD EPYC, Intel Xeon).", "DD-RSH-CAM single point, with a search for lower states, in our DFT code, 2 runs (60 atoms): 142 to 384 s each on 8 vCPUs (AMD EPYC).", "DD-RSH-CAM relaxation, with a search for lower states, in our DFT code, 4 runs (60 atoms): 313 to 1,529 s each on 8 vCPUs (AMD EPYC, Intel Xeon).", "DD-RSH-CAM band edges of the host in our DFT code (20 atoms): 24 s on 16 vCPUs (AMD EPYC).", "DD-RSH-CAM relaxation of the host's own cell in our DFT code (20 atoms): 84 s on 8 vCPUs (AMD EPYC).", "DD-RSH-CAM band edges of the host in our DFT code (20 atoms): 127 s on 8 vCPUs (Intel Xeon).", "HSE06 single point of a reference in our DFT code, 2 runs (3 to 4 atoms): 9 to 17 s each on 8 vCPUs (AMD EPYC).", "r²SCAN+rVV10 single point, with a search for lower states, in our DFT code, 4 runs (60 atoms): 83 to 97 s each on 8 vCPUs (AMD EPYC, Intel Xeon).", "r²SCAN+rVV10 single point of a reference in our DFT code, 2 runs (3 to 4 atoms): 3 s each on 8 vCPUs (AMD EPYC).", "G₀W₀ of the host in our DFT code (20 atoms): 68 s on 16 vCPUs (Intel Xeon).", "G₀W₀ of a doped supercell in our DFT code, 2 runs (60 atoms): 101 to 274 s each on 16 vCPUs (Intel Xeon)."]}